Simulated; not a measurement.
{"formula": "Rb2In2As2O", "space_group": "C2/m", "property": "spin–orbit splittings at the band edges", "method": {"name": "r²SCAN with spin–orbit coupling", "program": "dft", "known_error": "In our tests on 11 semiconductors with no atom heavier than tellurium, r²SCAN's split-off energies were typically 5% under the measured ones (in Carrier and Wei, arXiv:cond-mat/0403409), while its gaps are usually too narrow, and its spin splittings have had only one test against measurement (Sakano et al., arXiv:1205.3005)."}, "notes": ["The bands, and so the gap, were made self-consistent with spin–orbit coupling, with no atom moved.", "The crystal has an inversion, which with time reversal keeps every level twofold, so no band's spins are split.", "The remaining notes are on the crystal's structure and ground state.", "The gap of an oxide of Zn, Cd, In or tetravalent Sn in r²SCAN+rVV10 is often half the real one."], "structure": {"cell": {"a": 12.992, "b": 4.281, "c": 7.939, "beta": 121.1}, "sites": [["Rb", "4i", 0.4474, 0, 0.6915], ["In", "4i", 0.178, 0, 0.0694], ["As", "4i", 0.1924, 0, 0.7365], ["O", "2a", 0, 0, 0]], "relaxed_in": "r²SCAN+rVV10", "starting_structure": "a calculated one from the Alexandria database"}, "values": {"r²SCAN_gap_without_the_coupling_eV": 1.33, "r²SCAN_gap_with_the_coupling_eV": 1.24, "valence_top_at": "Γ", "conduction_bottom_at": "Γ", "valence_spin_splitting_meV": 0, "valence_spin_splitting_coefficient_α_eV_Å": 0, "conduction_spin_splitting_meV": 0, "conduction_spin_splitting_coefficient_α_eV_Å": 0}, "ground_state": {"method": "r²SCAN+rVV10", "program": "dft", "energy_above_hull_meV_per_atom": 0, "magnetic_order": "none"}, "notes_on_the_results": {"notes": ["Without the coupling, neither edge is a threefold level that lies clear of the other bands, so no split-off energy is given."]}, "run_times": {"this_property": ["r²SCAN single point, 2 runs (7 atoms): 9 s (48 k-points) and 24 s (225 k-points) on 4 vCPUs (Intel Xeon).", "r²SCAN single point with band energies, 2 runs (7 atoms, 48 k-points): 9 s (bands at 5 k-points) and 21 s (bands at 105 k-points) on 4 vCPUs (Intel Xeon).", "r²SCAN+SOC single point with band energies (7 atoms, 48 k-points, with a search for the band edges over many further k-points): 15 s on 16 vCPUs (Intel Xeon).", "Together these used 8.2 vCPU-minutes."]}}